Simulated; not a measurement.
{"formula": "Cs2AgInCl6", "space_group": "Fm-3m", "property": "relaxed structure and ground state", "method": {"name": "HSEsol", "program": "dft", "in_general": "The crystal is relaxed with density functional theory in a plane-wave PAW code, using HSEsol, a hybrid of PBEsol with a quarter of exact exchange at short range, with spin. DFT starts from a learned potential's guess (PET-MAD or PET-OMat) where that lies near the starting structure, and from the starting structure too where the guess goes far. A few collinear magnetic orders are tried wherever a moment survives, and the relaxation keeps the starting symmetry unless such an order lowers it. All this is at 0 K, for perfectly ordered crystals, without zero-point energy, spin–orbit coupling, a Hubbard U or long-range dispersion forces. Here r²SCAN relaxes each crystal first and searches its magnetic orders. HSEsol then relaxes it again on a coarser k-mesh, and its energy is corrected to the usual mesh by the change that r²SCAN shows between the two. In HSE06, where we tested it, that leaves an error of about 2 meV per atom in an insulator, and up to 20 in a metal. Where both functionals give a crystal no moments and a gap of over 0.15 eV, and r²SCAN shows that the coarser mesh displaces its structure, that is corrected in the same way.", "caveats": ["HSEsol keeps HSE06's screening length, which HSE06's authors chose partly by its agreement with 13 solids' measured band gaps, and this crystal may have been among them."]}, "structure": {"cell": {"a": 10.398}, "sites": [["Cs", "8c", 0.25, 0.25, 0.25], ["Ag", "4a", 0, 0, 0], ["In", "4b", 0.5, 0.5, 0.5], ["Cl", "24e", 0.2587, 0, 0]], "relaxed_in": "HSEsol", "starting_structure": "a measured one from the Crystallography Open Database", "before_relaxation": {"space_group": "Fm-3m", "cell": {"a": 10.469}, "sites": [["Cs", "8c", 0.25, 0.25, 0.25], ["Ag", "4a", 0, 0, 0], ["In", "4b", 0.5, 0.5, 0.5], ["Cl", "24e", 0.2602, 0, 0]]}}, "values": {"volume_Å3_per_atom": 28.11, "density_g_per_cm3": 4.14, "formation_energy_eV_per_atom": -1.557, "band_gap_eV": 2.33, "least_direct_gap_eV": 2.33, "magnetic_order": "none"}, "measured": ["Measured at 213 K: a = 10.469 Å (Tran et al., Materials Horizons, 2017; COD 1546186). The relaxed volume is 2.0% smaller. In the measured cell, the relaxed fractional coordinates put every atom within 0.02 Å of its measured place."], "notes_on_the_results": {"notes": ["Relaxed Cs₂AgInCl₆: space group Fm-3m, 10 atoms in the primitive cell, 28.11 Å³ per atom, 4.14 g/cm³", "Neighbours: Cs has 12 Cl at 3.68 Å [CsCl₁₂ cuboctahedron]. Ag has 6 Cl at 2.69 Å [AgCl₆ octahedron]. In has 6 Cl at 2.51 Å [InCl₆ octahedron]. Cl has 1 In at 2.51 Å, 1 Ag at 2.69 Å (In–Cl–Ag 180°) and 4 Cs at 3.68 Å.", "Formation energy: −1.557 eV per atom, from bcc Cs (space group Im-3m), fcc Ag (space group Fm-3m), tetragonal In (space group I4/mmm) and Cl₂ molecules.", "Magnetism: no moments.", "r²SCAN had relaxed the crystal to 29.11 Å³ per atom.", "Band gap (HSEsol): 2.33 eV, direct, at Γ. On this structure r²SCAN's gap is 1.66 eV, and direct."]}, "run_times": {"this_calculation": ["r²SCAN single point, 4 runs (10 atoms): from 5 s (16 k-points) to 7 s (3×3×3 k-mesh, spin-polarised) on 4 vCPUs (Intel Xeon), summing to 24 s.", "r²SCAN relaxation (10 atoms, 3×3×3 k-mesh, 3 steps): 7 s on 4 vCPUs (Intel Xeon).", "HSEsol relaxation (10 atoms, 16 k-points, 5 steps): 71 s on 16 vCPUs (Intel Xeon).", "r²SCAN single point with band energies, 2 runs (10 atoms, 3×3×3 k-mesh): 5 s (bands at 2 k-points) and 14 s (bands at 20 k-points) on 4 vCPUs (Intel Xeon).", "HSEsol single point (10 atoms, 3×3×3 k-mesh): 33 s on 16 vCPUs (Intel Xeon).", "Together these used 31 vCPU-minutes."]}}